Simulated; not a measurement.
{"formula": "VPd5Au2", "space_group": "Pbam", "property": "magnetic ground state among collinear orders", "method": {"name": "r²SCAN", "program": "dft", "known_error": "On metals of V to Ni other than oxides and halides in our tests, it told rightly whether a magnet has a net moment or is an antiferromagnet in 82 of 96, made strong magnets' net moments 14% too large on average, and gave moments to 13 of 22 that have no magnetic order. Its competing phases and elements may have used any of our builds. Put on one zero, their energies agreed within 0.13 meV per atom in nine of ten, but about one magnetic run in fifty ended in another state."}, "notes": ["The moments are spins alone, and a site's is that within a sphere whose radius is about 0.4 of its atom's shortest bond.", "A label such as Pd3 counts that element's sites, in the structure's order.", "The values with spin–orbit coupling rest on a further run, with no atom moved and the spins started along c. All the others leave it out.", "The polarisation is averaged over about 0.1 eV.", "Moments that are too large can reverse the polarisation's sign, as they do in iron.", "In our tests r²SCAN made most magnetic metals' net moments too large, a few by over half. A weak moment can be several times too large, and even a large one may not be real."], "caution": "Some of these results are doubtful; see the notes after them.", "structure": {"cell": {"a": 5.576, "b": 11.126, "c": 3.979}, "sites": [["V", "2a", 0, 0, 0], ["Pd", "2c", 0, 0.5, 0], ["Pd", "4g", 0.0084, 0.2439, 0], ["Pd", "4h", 0.2379, 0.8798, 0.5], ["Au", "4h", 0.2408, 0.6261, 0.5]], "relaxed_in": "r²SCAN", "starting_structure": "a calculated one from the Alexandria database"}, "values": {"magnetic_order": "ferromagnetic", "kind_of_order_is_decided_in_this_method": true, "net_moment_μB_per_formula_unit": 1.99, "magnetisation_T": 0.19, "site_moments_μB": {"V": 1.89, "Pd3": -0.04}, "spin_polarisation_at_fermi_level_percent": 47, "with_spin_orbit": {"sizes_of_spin_moments_μB": {"V": 1.88}, "net_spin_moment_μB_per_formula_unit": 2.04}, "without_it_on_the_same_k_points": {"sizes_of_spin_moments_μB": {"V": 1.89}, "net_spin_moment_μB_per_formula_unit": 2.05}, "list_of_orders": [{"order": "parallel spins", "energy_meV_per_magnetic_atom": 0}, {"order": "spins opposed in all of the V–V pairs at 3.98 Å, none at 5.58 Å and half at 6.22 Å", "energy_meV_per_magnetic_atom": 7.9}, {"order": "spins opposed in all of the V–V pairs at 3.98 Å, none at 5.58 Å and none at 6.22 Å", "energy_meV_per_magnetic_atom": 8.1}, {"order": "spins opposed in none of the V–V pairs at 3.98 Å, none at 5.58 Å and half at 6.22 Å", "energy_meV_per_magnetic_atom": 10.8}]}, "ground_state": {"method": "r²SCAN", "program": "dft", "energy_above_hull_meV_per_atom": 7}, "notes_on_the_results": {"notes": ["By their coarse meshes of k-points, the list's energies can be several meV off.", "Another structure of this formula, one built by analogy with a form of NbPd₅Au₂, in space group I4/mmm, lies 7 meV per atom below the crystal.", "This is the lowest state found from nine collinear starts. The list's distances and energies, per V, are from rougher runs with fewer k-points, on the structure relaxed from parallel spins. With the full k-points, and relaxed only where that promised a gain, the best other state of short period (spins opposed in all of the pairs at 3.98 Å, none at 5.58 Å and none at 6.22 Å) lies 11.0 meV per V higher. An order that turns over less often, as with two layers up and two down, or unevenly, as with one spin in four, lies closer to parallel spins, at +9.6 meV per V with the full k-points, but isn't counted as the best other state. The list leaves out further states, from +11.9 up."]}}